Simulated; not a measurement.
{"series": "dissociative adsorption, as the crystal changes (reaction: H₂Se(g) → SeH* + H*; face: (110); cover of the other sites: none; site: two bonded surface atoms)", "what_changes": "the crystal", "about": "These values are gathered from the members' own records, and the series may have further members that aren't given here. A pair of members is compared in the methods that have both. The methods disagree on it if two put it in opposite orders, each by more than any stated margin, and it's otherwise too close to tell if one is within that margin. Signs are counted likewise. A percentage is null where the mean size is within the margin. Agreement between methods doesn't show that they're right.", "quantities": [{"quantity": "the barrier from the lowest earlier minimum on the surface to the saddle, in eV", "methods_and_checks": ["Plane-wave PAW DFT on slabs in the DFT code, with no zero-point terms. A learned potential proposed the structures, r²SCAN+rVV10 converged them, and any other method is a single point on those. This sort of step missed our check against measurements. Against 3 measured activation energies of hydrides' and HCl's sticking on Si(001) and Ge(001), with zero-point terms added and the lowest of our mechanisms for each, r²SCAN+rVV10 was off by 0.33 eV on average (98% of their mean size), and too low in each. On the same structures the error was 0.26 eV (77%) in HSE06-D3(BJ), 0.21 eV (62%) in rev-vdW-DF2, 0.19 eV (57%) in RPBE. An apparent activation energy of sticking is only a rough measure of the saddle's energy from the gas. RPBE has no dispersion term, so can put a state that dispersion binds, as it does a large adsorbed molecule, far too high. The methods' agreement is therefore also counted without it."], "members": [{"member": "GaAs, at two bonded surface atoms (bare Ga and bare As)", "r²SCAN+rVV10": 0.77, "HSE06-D3(BJ)": 0.84, "rev-vdW-DF2": 0.77, "RPBE": 0.73, "ωB97M-V": 0.95}, {"member": "GaSb, at two bonded surface atoms (bare Ga and bare Sb)", "r²SCAN+rVV10": 0.84, "HSE06-D3(BJ)": 0.91, "rev-vdW-DF2": 0.83, "RPBE": 0.81, "ωB97M-V": 1.04}, {"member": "InAs, at two bonded surface atoms (bare In and bare As)", "r²SCAN+rVV10": 0.76, "HSE06-D3(BJ)": 0.84, "rev-vdW-DF2": 0.76, "RPBE": 0.72, "ωB97M-V": 0.96}, {"member": "InP, at two bonded surface atoms (bare In and bare P)", "r²SCAN+rVV10": 0.66, "HSE06-D3(BJ)": 0.74, "rev-vdW-DF2": 0.65, "RPBE": 0.58, "ωB97M-V": 0.84}], "agreement": {"margin": 0.03, "all methods but RPBE": {"on_each_member's_sign": {"agree": 4, "disagree": 0}, "on_each_pair's_order": {"agree": 5, "disagree": 0, "too_close_to_tell": 1}}, "all methods": {"on_each_member's_sign": {"agree": 4, "disagree": 0}, "on_each_pair's_order": {"agree": 5, "disagree": 0, "too_close_to_tell": 1}}, "HSE06-D3(BJ) against r²SCAN+rVV10": {"on_each_member's_sign": {"agree": 4, "disagree": 0}, "on_each_pair's_order": {"agree": 5, "disagree": 0, "too_close_to_tell": 1}, "mean_difference": 0.075, "mean_absolute_difference_as_percent_of_the_mean_size": 9.9, "mean_absolute_difference_in_changes_between_members_as_percent_of_their_mean_size": 7.3}, "rev-vdW-DF2 against r²SCAN+rVV10": {"on_each_member's_sign": {"agree": 4, "disagree": 0}, "on_each_pair's_order": {"agree": 5, "disagree": 0, "too_close_to_tell": 1}, "mean_difference": -0.005, "mean_absolute_difference_as_percent_of_the_mean_size": 0.7, "mean_absolute_difference_in_changes_between_members_as_percent_of_their_mean_size": 7.3}, "ωB97M-V against r²SCAN+rVV10": {"on_each_member's_sign": {"agree": 4, "disagree": 0}, "on_each_pair's_order": {"agree": 5, "disagree": 0, "too_close_to_tell": 1}, "mean_difference": 0.19, "mean_absolute_difference_as_percent_of_the_mean_size": 25.1, "mean_absolute_difference_in_changes_between_members_as_percent_of_their_mean_size": 14.5}, "RPBE against r²SCAN+rVV10": {"on_each_member's_sign": {"agree": 4, "disagree": 0}, "on_each_pair's_order": {"agree": 5, "disagree": 0, "too_close_to_tell": 1}, "mean_difference": -0.0475, "mean_absolute_difference_as_percent_of_the_mean_size": 6.3, "mean_absolute_difference_in_changes_between_members_as_percent_of_their_mean_size": 27.3}}}, {"quantity": "the largest rise on the whole way from the reactants to the products, any desorption included, in eV", "methods_and_checks": ["Plane-wave PAW DFT on slabs in the DFT code, with no zero-point terms. A learned potential proposed the structures, r²SCAN+rVV10 converged them, and any other method is a single point on those. This sort of step missed our check against measurements. Against 3 measured activation energies of hydrides' and HCl's sticking on Si(001) and Ge(001), with zero-point terms added and the lowest of our mechanisms for each, r²SCAN+rVV10 was off by 0.33 eV on average (98% of their mean size), and too low in each. On the same structures the error was 0.26 eV (77%) in HSE06-D3(BJ), 0.21 eV (62%) in rev-vdW-DF2, 0.19 eV (57%) in RPBE. An apparent activation energy of sticking is only a rough measure of the saddle's energy from the gas. RPBE has no dispersion term, so can put a state that dispersion binds, as it does a large adsorbed molecule, far too high. The methods' agreement is therefore also counted without it."], "members": [{"member": "GaAs, at two bonded surface atoms (bare Ga and bare As)", "r²SCAN+rVV10": 0.77, "HSE06-D3(BJ)": 0.84, "rev-vdW-DF2": 0.77, "RPBE": 0.73, "ωB97M-V": 0.95}, {"member": "GaSb, at two bonded surface atoms (bare Ga and bare Sb)", "r²SCAN+rVV10": 0.84, "HSE06-D3(BJ)": 0.91, "rev-vdW-DF2": 0.83, "RPBE": 0.81, "ωB97M-V": 1.04}, {"member": "InAs, at two bonded surface atoms (bare In and bare As)", "r²SCAN+rVV10": 0.76, "HSE06-D3(BJ)": 0.84, "rev-vdW-DF2": 0.76, "RPBE": 0.72, "ωB97M-V": 0.96}, {"member": "InP, at two bonded surface atoms (bare In and bare P)", "r²SCAN+rVV10": 0.66, "HSE06-D3(BJ)": 0.74, "rev-vdW-DF2": 0.65, "RPBE": 0.58, "ωB97M-V": 0.84}], "agreement": {"margin": 0.03, "all methods but RPBE": {"on_each_member's_sign": {"agree": 4, "disagree": 0}, "on_each_pair's_order": {"agree": 5, "disagree": 0, "too_close_to_tell": 1}}, "all methods": {"on_each_member's_sign": {"agree": 4, "disagree": 0}, "on_each_pair's_order": {"agree": 5, "disagree": 0, "too_close_to_tell": 1}}, "HSE06-D3(BJ) against r²SCAN+rVV10": {"on_each_member's_sign": {"agree": 4, "disagree": 0}, "on_each_pair's_order": {"agree": 5, "disagree": 0, "too_close_to_tell": 1}, "mean_difference": 0.075, "mean_absolute_difference_as_percent_of_the_mean_size": 9.9, "mean_absolute_difference_in_changes_between_members_as_percent_of_their_mean_size": 7.3}, "rev-vdW-DF2 against r²SCAN+rVV10": {"on_each_member's_sign": {"agree": 4, "disagree": 0}, "on_each_pair's_order": {"agree": 5, "disagree": 0, "too_close_to_tell": 1}, "mean_difference": -0.005, "mean_absolute_difference_as_percent_of_the_mean_size": 0.7, "mean_absolute_difference_in_changes_between_members_as_percent_of_their_mean_size": 7.3}, "ωB97M-V against r²SCAN+rVV10": {"on_each_member's_sign": {"agree": 4, "disagree": 0}, "on_each_pair's_order": {"agree": 5, "disagree": 0, "too_close_to_tell": 1}, "mean_difference": 0.19, "mean_absolute_difference_as_percent_of_the_mean_size": 25.1, "mean_absolute_difference_in_changes_between_members_as_percent_of_their_mean_size": 14.5}, "RPBE against r²SCAN+rVV10": {"on_each_member's_sign": {"agree": 4, "disagree": 0}, "on_each_pair's_order": {"agree": 5, "disagree": 0, "too_close_to_tell": 1}, "mean_difference": -0.0475, "mean_absolute_difference_as_percent_of_the_mean_size": 6.3, "mean_absolute_difference_in_changes_between_members_as_percent_of_their_mean_size": 27.3}}}, {"quantity": "the saddle's energy from the gas, in eV", "methods_and_checks": ["Plane-wave PAW DFT on slabs in the DFT code, with no zero-point terms. A learned potential proposed the structures, r²SCAN+rVV10 converged them, and any other method is a single point on those. This sort of step missed our check against measurements. Against 3 measured activation energies of hydrides' and HCl's sticking on Si(001) and Ge(001), with zero-point terms added and the lowest of our mechanisms for each, r²SCAN+rVV10 was off by 0.33 eV on average (98% of their mean size), and too low in each. On the same structures the error was 0.26 eV (77%) in HSE06-D3(BJ), 0.21 eV (62%) in rev-vdW-DF2, 0.19 eV (57%) in RPBE. An apparent activation energy of sticking is only a rough measure of the saddle's energy from the gas. RPBE has no dispersion term, so can put a state that dispersion binds, as it does a large adsorbed molecule, far too high. The methods' agreement is therefore also counted without it."], "members": [{"member": "GaAs, at two bonded surface atoms (bare Ga and bare As)", "r²SCAN+rVV10": -0.11, "HSE06-D3(BJ)": -0.19, "rev-vdW-DF2": 0.0, "RPBE": 0.49, "ωB97M-V": 0.22}, {"member": "GaSb, at two bonded surface atoms (bare Ga and bare Sb)", "r²SCAN+rVV10": 0.02, "HSE06-D3(BJ)": -0.06, "rev-vdW-DF2": 0.12, "RPBE": 0.59, "ωB97M-V": 0.33}, {"member": "InAs, at two bonded surface atoms (bare In and bare As)", "r²SCAN+rVV10": -0.07, "HSE06-D3(BJ)": -0.12, "rev-vdW-DF2": 0.03, "RPBE": 0.45, "ωB97M-V": 0.24}, {"member": "InP, at two bonded surface atoms (bare In and bare P)", "r²SCAN+rVV10": -0.27, "HSE06-D3(BJ)": -0.32, "rev-vdW-DF2": -0.19, "RPBE": 0.24, "ωB97M-V": 0.07}], "agreement": {"margin": 0.03, "all methods but RPBE": {"on_each_member's_sign": {"agree": 0, "disagree": 4}, "on_each_pair's_order": {"agree": 5, "disagree": 0, "too_close_to_tell": 1}}, "all methods": {"on_each_member's_sign": {"agree": 0, "disagree": 4}, "on_each_pair's_order": {"agree": 5, "disagree": 1}}, "HSE06-D3(BJ) against r²SCAN+rVV10": {"on_each_member's_sign": {"agree": 3, "disagree": 0, "too_close_to_tell": 1}, "on_each_pair's_order": {"agree": 6, "disagree": 0}, "mean_difference": -0.065, "mean_absolute_difference_as_percent_of_the_mean_size": 55.3, "mean_absolute_difference_in_changes_between_members_as_percent_of_their_mean_size": 13.2}, "rev-vdW-DF2 against r²SCAN+rVV10": {"on_each_member's_sign": {"agree": 1, "disagree": 0, "too_close_to_tell": 3}, "on_each_pair's_order": {"agree": 5, "disagree": 0, "too_close_to_tell": 1}, "mean_difference": 0.0975, "mean_absolute_difference_as_percent_of_the_mean_size": 83.0, "mean_absolute_difference_in_changes_between_members_as_percent_of_their_mean_size": 9.9}, "ωB97M-V against r²SCAN+rVV10": {"on_each_member's_sign": {"agree": 0, "disagree": 3, "too_close_to_tell": 1}, "on_each_pair's_order": {"agree": 5, "disagree": 0, "too_close_to_tell": 1}, "mean_difference": 0.323, "mean_absolute_difference_as_percent_of_the_mean_size": 274.5, "mean_absolute_difference_in_changes_between_members_as_percent_of_their_mean_size": 12.1}, "RPBE against r²SCAN+rVV10": {"on_each_member's_sign": {"agree": 0, "disagree": 3, "too_close_to_tell": 1}, "on_each_pair's_order": {"agree": 5, "disagree": 1}, "mean_difference": 0.55, "mean_absolute_difference_as_percent_of_the_mean_size": 468.1, "mean_absolute_difference_in_changes_between_members_as_percent_of_their_mean_size": 35.2}}}, {"quantity": "the adsorption energy, in eV", "methods_and_checks": ["Plane-wave PAW DFT on slabs in the DFT code, with no zero-point terms. A learned potential proposed the structures, r²SCAN+rVV10 converged them, and any other method is a single point on those. This sort of step missed our check against measurements. Against 3 measured activation energies of hydrides' and HCl's sticking on Si(001) and Ge(001), with zero-point terms added and the lowest of our mechanisms for each, r²SCAN+rVV10 was off by 0.33 eV on average (98% of their mean size), and too low in each. On the same structures the error was 0.26 eV (77%) in HSE06-D3(BJ), 0.21 eV (62%) in rev-vdW-DF2, 0.19 eV (57%) in RPBE. An apparent activation energy of sticking is only a rough measure of the saddle's energy from the gas. RPBE has no dispersion term, so can put a state that dispersion binds, as it does a large adsorbed molecule, far too high. The methods' agreement is therefore also counted without it."], "members": [{"member": "GaAs, at two bonded surface atoms (bare Ga and bare As)", "r²SCAN+rVV10": -0.89, "HSE06-D3(BJ)": -1.03, "rev-vdW-DF2": -0.77, "RPBE": -0.24, "ωB97M-V": -0.73}, {"member": "GaSb, at two bonded surface atoms (bare Ga and bare Sb)", "r²SCAN+rVV10": -0.82, "HSE06-D3(BJ)": -0.97, "rev-vdW-DF2": -0.71, "RPBE": -0.22, "ωB97M-V": -0.72}, {"member": "InAs, at two bonded surface atoms (bare In and bare As)", "r²SCAN+rVV10": -0.84, "HSE06-D3(BJ)": -0.96, "rev-vdW-DF2": -0.74, "RPBE": -0.26, "ωB97M-V": -0.72}, {"member": "InP, at two bonded surface atoms (bare In and bare P)", "r²SCAN+rVV10": -0.93, "HSE06-D3(BJ)": -1.05, "rev-vdW-DF2": -0.84, "RPBE": -0.34, "ωB97M-V": -0.77}], "agreement": {"margin": 0.03, "all methods but RPBE": {"on_each_member's_sign": {"agree": 4, "disagree": 0}, "on_each_pair's_order": {"agree": 2, "disagree": 0, "too_close_to_tell": 4}}, "all methods": {"on_each_member's_sign": {"agree": 4, "disagree": 0}, "on_each_pair's_order": {"agree": 2, "disagree": 0, "too_close_to_tell": 4}}, "HSE06-D3(BJ) against r²SCAN+rVV10": {"on_each_member's_sign": {"agree": 4, "disagree": 0}, "on_each_pair's_order": {"agree": 4, "disagree": 0, "too_close_to_tell": 2}, "mean_difference": -0.133, "mean_absolute_difference_as_percent_of_the_mean_size": 15.2, "mean_absolute_difference_in_changes_between_members_as_percent_of_their_mean_size": 28.9}, "rev-vdW-DF2 against r²SCAN+rVV10": {"on_each_member's_sign": {"agree": 4, "disagree": 0}, "on_each_pair's_order": {"agree": 4, "disagree": 0, "too_close_to_tell": 2}, "mean_difference": 0.105, "mean_absolute_difference_as_percent_of_the_mean_size": 12.1, "mean_absolute_difference_in_changes_between_members_as_percent_of_their_mean_size": 26.3}, "ωB97M-V against r²SCAN+rVV10": {"on_each_member's_sign": {"agree": 4, "disagree": 0}, "on_each_pair's_order": {"agree": 3, "disagree": 0, "too_close_to_tell": 3}, "mean_difference": 0.135, "mean_absolute_difference_as_percent_of_the_mean_size": 15.5, "mean_absolute_difference_in_changes_between_members_as_percent_of_their_mean_size": 57.9}, "RPBE against r²SCAN+rVV10": {"on_each_member's_sign": {"agree": 4, "disagree": 0}, "on_each_pair's_order": {"agree": 3, "disagree": 0, "too_close_to_tell": 3}, "mean_difference": 0.605, "mean_absolute_difference_as_percent_of_the_mean_size": 69.5, "mean_absolute_difference_in_changes_between_members_as_percent_of_their_mean_size": 57.9}}}, {"quantity": "the reaction energy, in eV", "methods_and_checks": ["Plane-wave PAW DFT on slabs in the DFT code, with no zero-point terms. A learned potential proposed the structures, r²SCAN+rVV10 converged them, and any other method is a single point on those. This sort of step missed our check against measurements. Against 3 measured activation energies of hydrides' and HCl's sticking on Si(001) and Ge(001), with zero-point terms added and the lowest of our mechanisms for each, r²SCAN+rVV10 was off by 0.33 eV on average (98% of their mean size), and too low in each. On the same structures the error was 0.26 eV (77%) in HSE06-D3(BJ), 0.21 eV (62%) in rev-vdW-DF2, 0.19 eV (57%) in RPBE. An apparent activation energy of sticking is only a rough measure of the saddle's energy from the gas. RPBE has no dispersion term, so can put a state that dispersion binds, as it does a large adsorbed molecule, far too high. The methods' agreement is therefore also counted without it."], "members": [{"member": "GaAs, at two bonded surface atoms (bare Ga and bare As)", "r²SCAN+rVV10": -1.13, "HSE06-D3(BJ)": -1.28, "rev-vdW-DF2": -0.94, "RPBE": -0.47, "ωB97M-V": -1.11}, {"member": "GaSb, at two bonded surface atoms (bare Ga and bare Sb)", "r²SCAN+rVV10": -0.96, "HSE06-D3(BJ)": -1.12, "rev-vdW-DF2": -0.79, "RPBE": -0.36, "ωB97M-V": -0.98}, {"member": "InAs, at two bonded surface atoms (bare In and bare As)", "r²SCAN+rVV10": -1.07, "HSE06-D3(BJ)": -1.21, "rev-vdW-DF2": -0.92, "RPBE": -0.5, "ωB97M-V": -1.09}, {"member": "InP, at two bonded surface atoms (bare In and bare P)", "r²SCAN+rVV10": -1.39, "HSE06-D3(BJ)": -1.53, "rev-vdW-DF2": -1.25, "RPBE": -0.81, "ωB97M-V": -1.41}], "agreement": {"margin": 0.03, "all methods but RPBE": {"on_each_member's_sign": {"agree": 4, "disagree": 0}, "on_each_pair's_order": {"agree": 5, "disagree": 0, "too_close_to_tell": 1}}, "all methods": {"on_each_member's_sign": {"agree": 4, "disagree": 0}, "on_each_pair's_order": {"agree": 5, "disagree": 0, "too_close_to_tell": 1}}, "HSE06-D3(BJ) against r²SCAN+rVV10": {"on_each_member's_sign": {"agree": 4, "disagree": 0}, "on_each_pair's_order": {"agree": 6, "disagree": 0}, "mean_difference": -0.148, "mean_absolute_difference_as_percent_of_the_mean_size": 13.0, "mean_absolute_difference_in_changes_between_members_as_percent_of_their_mean_size": 5.2}, "rev-vdW-DF2 against r²SCAN+rVV10": {"on_each_member's_sign": {"agree": 4, "disagree": 0}, "on_each_pair's_order": {"agree": 5, "disagree": 0, "too_close_to_tell": 1}, "mean_difference": 0.162, "mean_absolute_difference_as_percent_of_the_mean_size": 14.3, "mean_absolute_difference_in_changes_between_members_as_percent_of_their_mean_size": 12.6}, "ωB97M-V against r²SCAN+rVV10": {"on_each_member's_sign": {"agree": 4, "disagree": 0}, "on_each_pair's_order": {"agree": 5, "disagree": 0, "too_close_to_tell": 1}, "mean_difference": -0.01, "mean_absolute_difference_as_percent_of_the_mean_size": 1.8, "mean_absolute_difference_in_changes_between_members_as_percent_of_their_mean_size": 8.9}, "RPBE against r²SCAN+rVV10": {"on_each_member's_sign": {"agree": 4, "disagree": 0}, "on_each_pair's_order": {"agree": 5, "disagree": 0, "too_close_to_tell": 1}, "mean_difference": 0.602, "mean_absolute_difference_as_percent_of_the_mean_size": 53.0, "mean_absolute_difference_in_changes_between_members_as_percent_of_their_mean_size": 21.5}}}]}